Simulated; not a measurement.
{"formula": "Zr3Al", "space_group": "Pm-3m", "property": "the elastic constants, and the bulk, shear and Young's moduli", "method": {"name": "small strains, starting from the crystal as relaxed in vdW-DF3-opt2", "program": "VASP 6.6.1", "run_in": "vdW-DF3-opt2", "as_run": ["VASP strained the relaxed crystal, in vdW-DF3-opt2."], "in_general": "The cell is strained slightly along each independent direction, its atoms are relaxed, and the elastic constants are read from the stresses, in the ground state's own method and magnetic order. The moduli are Hill's means for a dense polycrystal at 0 K. They say how a perfect crystal gives at first, and nothing of when it yields or breaks. Our DFT code, VASP or ABINIT gives the forces and stresses, and our own scripts fit the constants to them. Outside our DFT code they also relax the atoms, and they correct VASP's stress for its cutoff."}, "notes": ["VASP strained the relaxed crystal, in vdW-DF3-opt2."], "structure": {"cell": {"a": 4.349}, "sites": [["Zr", "3c", 0, 0.5, 0.5], ["Al", "1a", 0, 0, 0]], "relaxed_in": "vdW-DF3-opt2", "starting_structure": "a calculated one from the Materials Project"}, "values": {"bulk_modulus_in_GPa": 104, "shear_modulus_in_GPa": 57, "Young's_modulus_in_GPa": 145}, "notes_on_the_results": {"notes": ["Elastic constants in GPa (atoms relaxed under strains of about 2%): C₁₁ = 153, C₁₂ = 79.9, C₄₄ = 76.9.", "A polycrystal, by Hill's mean: bulk modulus 104 GPa, shear modulus 57.2 GPa, Young's modulus 145 GPa, Poisson's ratio 0.27."]}, "run_times": {"this_calculation": ["The learned potential PET-OMat, finite-difference Hessian to precondition DFT's relaxation, 2 runs (4 atoms): 1 s each on 4 vCPUs (AMD EPYC).", "VASP, vdW-DF3-opt2 relaxation in a fixed cell for the elastic constants, 2 runs (4 atoms, 17×17×17 k-mesh, 1 step): 3.7 to 4.9 min each on 16 vCPUs (AMD EPYC).", "Together these used 2.3 vCPU-hours."]}}